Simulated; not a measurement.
{"formula": "Ca4PtAu3", "space_group": "Pmm2", "property": "Mössbauer parameters", "of": {"nucleus": "197Au"}, "method": {"name": "r²SCAN", "program": "dft", "known_error": "Those of linear gold(I) were 11 to 38% too small, and those of square-planar gold(III) up to 1.9 mm/s off, most of all where the measured one is near zero."}, "notes": ["Spin–orbit coupling is left out, which can move the gradients at and beside Pt and Au. In our tests it moved some heavy elements' by next to nothing, and Bi's in Bi₂Se₃ by over half.", "Where the asymmetry is near 1, the signs and Vzz's axis say little.", "The line was fitted to shifts from −1.47 to +2.45 mm/s, so one outside that range may be further off."], "structure": {"cell": {"a": 4, "b": 4.527, "c": 10.865}, "sites": [["Ca", "1a", 0, 0, 0], ["Ca", "1b", 0, 0.5, 0.2936], ["Ca", "1c", 0.5, 0, 0.5197], ["Ca", "1d", 0.5, 0.5, 0.7883], ["Pt", "1a", 0, 0, 0.7292], ["Au", "1b", 0, 0.5, 0.5724], ["Au", "1c", 0.5, 0, 0.2312], ["Au", "1d", 0.5, 0.5, 0.0711]], "relaxed_in": "r²SCAN", "starting_structure": "a calculated one from the Alexandria database"}, "values": {"sites": {"Au1": {"isomer_shift_mm_per_s": null, "quadrupole_splitting_mm_per_s": 1.89, "Vzz_1e21_V_per_m2": 16.7, "asymmetry": 0.65, "Vzz_axis": "along a"}, "Au2": {"isomer_shift_mm_per_s": null, "quadrupole_splitting_mm_per_s": 1.63, "Vzz_1e21_V_per_m2": 14.8, "asymmetry": 0.47, "Vzz_axis": "along a"}, "Au3": {"isomer_shift_mm_per_s": null, "quadrupole_splitting_mm_per_s": 1.61, "Vzz_1e21_V_per_m2": 13.1, "asymmetry": 1.0}}}, "ground_state": {"method": "r²SCAN", "program": "dft", "energy_above_hull_meV_per_atom": 4, "magnetic_order": "none"}, "notes_on_the_results": {"notes": ["The parameters are for atoms at rest. Velocities are for the γ ray of 77.3 keV. The splitting has the sign of eQVzz, for the ground level's tabulated quadrupole moment Q of +547 mb (Stone, IAEA, INDC(NDS)-0833, 2021). A site's number counts its element's sites in the structure's order.", "At Au1 the isomer shift comes out as +6.71 mm/s.", "At Au2 the isomer shift comes out as +6.50 mm/s.", "At Au3 the isomer shift comes out as +6.64 mm/s.", "At Au3 the asymmetry is so near 1 that the quadrupole splitting and Vzz have no sign.", "By Löwdin's projections in the DFT code, Au1's d orbitals hold 9.69 electrons, and dxy + dx²−y² − (dxz + dyz)/2 − dz² is −0.01, with z along the axis of Vzz; Au2's d orbitals hold 9.72 electrons, and dxy + dx²−y² − (dxz + dyz)/2 − dz² is −0.01, with z along the axis of Vzz; Au3's d orbitals hold 9.72 electrons, and dxy + dx²−y² − (dxz + dyz)/2 − dz² is −0.01, with z along the axis of Vzz. These counts move charge from anions to cations, so they compare only between sites with like neighbours, and to about 0.03 electron. A positive imbalance makes Vzz more positive, but uneven p orbitals, which aren't counted, often outweigh it.", "The isomer shift is against a source in Pt, from the density at the nucleus by a straight line that is fitted to the measured shifts of 12 sites. It misses those by nearly a fifth of their range, so the shift isn't given as a value."]}, "run_times": {"this_property": ["r²SCAN single point with electric field gradients (8 atoms, 1,950 k-points): 2.1 min on 4 vCPUs (Intel Xeon).", "r²SCAN single point with electric field gradients on a coarser k-mesh as a check (8 atoms, 960 k-points): 1.8 min on 4 vCPUs (Intel Xeon).", "r²SCAN single point (8 atoms, 432 k-points): 44 s on 4 vCPUs (AMD EPYC).", "Together these used 19 vCPU-minutes."]}}